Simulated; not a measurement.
{"formula": "Sc3AlSe6", "space_group": "Cmc2_1", "property": "relaxed structure and formation energy", "method": {"name": "r²SCAN", "program": "dft", "known_error": "On compounds other than oxides and halides in our tests, it missed measured formation enthalpies by 0.06 eV per atom and volumes by 1.6% on average. Its competing phases and elements may have used any of our builds. Put on one zero, their energies agreed within 0.13 meV per atom in nine of ten, but about one magnetic run in fifty ended in another state."}, "notes": ["A learned potential took the relaxation's first steps, and DFT finished it. No distortion of lower symmetry was looked for, except any that an order of spins or orbitals brings, so the crystal may be unstable against one.", "The hull is built from a list of measured and predicted phases of these elements, in the same method. Most of those were relaxed by a learned potential and then loosely by DFT, which in a few left the potential's cell as it was.", "In our tests the cohesive energies of 22 transition metals missed by 0.4 eV per atom on average, and a compound carries its elements' errors in proportion.", "A label such as Sc1 counts that element's sites, in the structure's order.", "The formation energy is relative to hcp Sc (ferromagnetic in r²SCAN, unlike the real metal; the moments lower that metal by about 40 meV per Sc atom), fcc Al and trigonal Se.", "Our list of phases has no other structure of this formula, so none was compared.", "The gap in r²SCAN is typically 20 to 30% too narrow, by our tests."], "values": {"formation_energy_eV_per_atom": -1.633, "energy_above_hull_meV_per_atom": 105, "cohesive_energy_eV_per_atom": 4.72, "band_gap_eV": 1.58, "gap_is_direct": true, "least_direct_gap_eV": 1.58, "density_g_per_cm3": 4.58, "volume_Å3_per_atom": 23.05, "magnetic_order": "none", "dimensions_of_bonding": 3, "is_polar": true, "nearest_neighbours_Å": {"Al–Se": 2.37, "Sc–Se": 2.68}, "neighbours": {"Sc1 and Sc2": "7 Se at 2.68 to 3.07 Å", "Al": "4 Se (3 at 2.37 and 1 at 2.40 Å) [AlSe₄ tetrahedron, angles 99 to 119°]", "Se1 and Se4": "1 Al at 2.37 Å and 3 Sc at 2.72 to 3.07 Å", "Se2": "1 Al at 2.40 Å and 4 Sc (2 at 2.93 and 2 at 2.95 Å)", "Se3": "4 Sc (1 at 2.68, 2 at 2.72 and 1 at 2.79 Å)"}, "shortest_distances_of_other_pairs_Å": {"Sc–Al": 3.56, "Sc–Sc": 3.93}, "lowest_mixture_of_other_formulas": [{"formula": "Sc2Se3", "space_group": "Fddd", "share_of_atoms": 0.5, "formation_energy_eV_per_atom": -1.97, "structure_is_from": "the Materials Project"}, {"formula": "ScAlSe3", "space_group": "Pnma", "share_of_atoms": 0.5, "formation_energy_eV_per_atom": -1.506, "structure_is_by_analogy": true}], "energy_above_that_mixture_meV_per_atom": 105}, "structure": {"cell": {"a": 10.691, "b": 13.354, "c": 6.459}, "sites": [["Sc", "4a", 0, 0.0942, 0], ["Sc", "8b", 0.1837, 0.403, 0.1033], ["Al", "4a", 0, 0.2943, 0.6365], ["Se", "4a", 0, 0.2832, 0.2701], ["Se", "4a", 0, 0.4588, 0.7879], ["Se", "8b", 0.1639, 0.0361, 0.2998], ["Se", "8b", 0.1698, 0.225, 0.8243]], "relaxed_in": "r²SCAN", "before_relaxation": {"source": "a calculated one from the Alexandria database", "space_group": "Cmc2_1", "cell": {"a": 10.723, "b": 13.391, "c": 6.488}, "sites": [["Sc", "4a", 0, 0.094, 0], ["Sc", "8b", 0.1834, 0.4032, 0.1039], ["Al", "4a", 0, 0.2944, 0.6364], ["Se", "4a", 0, 0.2819, 0.268], ["Se", "4a", 0, 0.4601, 0.7876], ["Se", "8b", 0.1639, 0.0359, 0.3], ["Se", "8b", 0.1707, 0.2256, 0.827]]}}, "notes_on_the_results": {"notes": ["Through its 7 Se, Sc1 shares edges with 8 Sc and 1 Al, and corners with 2 Sc and 1 Al. Through its 7 Se, Sc2 shares a face with 1 Sc, edges with 5 Sc and 1 Al, and corners with 5 Sc and 3 Al. Through its 4 Se, Al shares edges with 3 Sc, and corners with 7 Sc.", "No moments survive from a start with parallel spins.", "The band gap is direct, at the zone-boundary point k = (0, 1, 0). Here k is in the reciprocal axes of the conventional cell."]}, "run_times": {"relaxation_and_ground_state": ["The learned potential PET-MAD, first guess at the structure, which DFT may not use (20 atoms): 11 s on 4 vCPUs (Intel Xeon).", "r²SCAN single point, 2 runs (20 atoms): 34 s (24 k-points, spin-polarised) and 89 s (90 k-points) on 4 vCPUs (Intel Xeon).", "r²SCAN relaxation (20 atoms, 24 k-points, 6 steps): 39 s on 16 vCPUs (Intel Xeon).", "r²SCAN single point with band energies (20 atoms, 24 k-points, bands at 50 k-points): 20 s on 16 vCPUs (AMD EPYC).", "r²SCAN single point with band energies (20 atoms, 24 k-points, bands at 14 k-points): 59 s on 4 vCPUs (Intel Xeon).", "Together these used 29 vCPU-minutes."]}}